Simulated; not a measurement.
{"formula": "Li2BeF4", "space_group": "R-3", "property": "refractive index and optical absorption", "method": {"name": "r²SCAN by independent particles, moved to HSE06's gap, without excitons, local fields, phonons or spin–orbit coupling", "program": "dft", "known_error": "In our tests on 54 crystals with direct gaps over 1.2 eV, it missed the refractive index measured below the gap by 3% on average, while Abbe numbers were about a quarter too high, and absorption near the edge was often only half the measured."}, "notes": ["The onsets rest on HSE06's gap, which is too narrow in such halides, and leave out excitons, which lower a real edge and so take back part of that error. In our tests on five, that gap lay from 1.5 eV under the measured edge of absorption to 0.3 above it.", "The remaining notes are on the crystal's structure and ground state.", "The gap of a halide in r²SCAN is typically 25 to 35% too narrow, by our tests."], "structure": {"cell": {"a": 13.257, "c": 8.856}, "sites": [["Li", "18f", 0.0168, 0.2078, 0.0851], ["Li", "18f", 0.0209, 0.2148, 0.4183], ["Be", "18f", 0.0157, 0.2122, 0.7504], ["F", "18f", 0.0057, 0.3237, 0.7512], ["F", "18f", 0.0762, 0.2046, 0.8963], ["F", "18f", 0.0827, 0.21, 0.6067], ["F", "18f", 0.1055, 0.2158, 0.2521]], "relaxed_in": "r²SCAN", "starting_structure": "a measured one from the Crystallography Open Database"}, "values": {"refractive_index_at_long_wavelengths": 1.32, "electronic_permittivity": 1.73, "refractive_index_at_589_nm": 1.32, "birefringence_at_long_wavelengths": 0.002, "birefringence_at_589_nm": 0.002, "abbe_number": 130, "onset_of_direct_absorption_at_1_per_μm_eV": 10.27, "onset_above_band_gap_eV": 0.22, "onset_of_direct_absorption_at_10_per_μm_eV": 10.78, "direct_absorption_at_589_nm_per_μm": 0, "efficiency_of_an_ideal_solar_cell_0.5_μm_thick_by_direct_absorption_percent": 0.0}, "measured": ["The measured refractive index is 1.319, for light polarised along c (quoted by Weaver et al., ORNL-2896, 1960).", "The measured refractive index is 1.312, for light polarised in the basal plane (quoted by Weaver et al., ORNL-2896, 1960).", "An index that is measured with visible or near-infrared light lies above its long-wavelength limit, and the more so the nearer the light is to the gap.", "Measured: refractive index 1.3 (rhombohedral).", "Measured: size of the birefringence 0.006 (rhombohedral)."], "ground_state": {"method": "r²SCAN", "program": "dft", "energy_above_hull_meV_per_atom": 0, "magnetic_order": "none"}, "notes_on_the_results": {"notes": ["Every transition is moved up by 1.46 eV, which makes the least direct gap 10.06 eV, as in HSE06. That is also its band gap, to within 0.02 eV.", "The transition across r²SCAN's least direct gap, at Γ, is weak: its Kane energy 2|p|²/m is 0.70 eV, as a mean over polarisations (0.00 across c and 2.1 along c). That is summed over the 2 transitions within about 0.03 eV of the lowest. The first transition at that point whose mean Kane energy is 1 eV or more lies 0.36 eV higher.", "Some polarisation reaches 1 per μm at 10.10 eV, and at 10.42 eV all of them do, a spread of 0.31 eV. By axis, it is first reached at 10.42 eV across c and 10.10 eV along c.", "Up to 17 eV, the mean ε₂, smoothed, has a peak of 1.2 at 16.1 eV."]}, "run_times": {"this_property": ["HSE06 single point with band energies (42 atoms, 3×3×3 k-mesh, bands at 4 k-points): 41 s on 16 vCPUs (AMD EPYC).", "r²SCAN single point with independent-particle optics, 2 runs (42 atoms, 54 k-points): 13 s (1 k-point for the optics, 94 empty bands) and 9.3 min (134 empty bands) on 16 vCPUs (AMD EPYC).", "Together these used 2.7 vCPU-hours."]}}